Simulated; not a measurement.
{"formula": "Pm6WO12", "space_group": "R-3", "property": "band gap", "method": {"name": "HSE06, without phonons or spin–orbit coupling, but for the values that name the coupling", "program": "our DFT code"}, "notes": ["HSE06's band edges were sought on its k-mesh, at points where the ground state's bands lie at or near their edges, and where its own levels pointed to a narrower gap. So a place that symmetry doesn't fix is usually taken from those bands, and is only rough.", "Real 4f levels can lie within the gap, and absorb light below it.", "Coordinates of k are in the reciprocal axes of the conventional cell.", "The remaining notes are on the crystal's structure and ground state.", "Pm is calculated as trivalent, with its 4f electrons held in the core, so their moment and levels are left out. Its PAW file is pslibrary's, regenerated with an added f projector that was set by agreement with VASP.", "The ground state's values with spin–orbit coupling are our DFT code's without it, plus the changes that VASP finds in r²SCAN, since our DFT code can't add it with our PAW files that hold 4f electrons in the core."], "caution": "The crystal's structure or ground state is in some doubt; see the notes after the results.", "values": {"band_gap_eV": 4.4, "gap_type": "indirect", "valence_top_at": "near k = (0.5, −0.42, 0.12)", "conduction_bottom_at": "near k = (0, 0, 1.03)", "least_direct_gap_eV": 4.46, "least_direct_gap_at": "near k = (0.52, 0.28, 0.01)", "band_gap_with_spin_orbit_eV": 4.28, "least_direct_gap_with_spin_orbit_eV": 4.33}, "structure": {"cell": {"a": 10.062, "c": 9.645}, "sites": [["Pm", "18f", 0.0457, 0.2568, 0.6449], ["W", "3a", 0, 0, 0], ["O", "18f", 0.0361, 0.2254, 0.4026], ["O", "18f", 0.0395, 0.1788, 0.8911]], "relaxed_in": "r²SCAN", "starting_structure": "a calculated one from the Alexandria database"}, "ground_state": {"method": "r²SCAN", "program": "our DFT code", "energy_above_hull_meV_per_atom": 0, "band_gap_eV": 3.36, "band_gap_with_spin_orbit_eV": 3.24, "magnetic_order_without_4f_moments": "none"}, "notes_on_the_results": {"notes": ["The gap with spin–orbit coupling is HSE06's, less the 0.12 eV that the coupling takes from the gap in VASP's r²SCAN on this structure. That is only an estimate, and may be too wide, since VASP's band edges weren't searched for. The least direct gap with it is estimated in the same way. The coupling can't be added in our DFT code, since our PAW files with 4f electrons in the core are only scalar-relativistic.", "The remaining notes are on the crystal's structure and ground state.", "The ground state's band edges weren't searched for again with spin–orbit coupling, so its gap with that may be too wide."], "on_the_method": {"known_error": "In our tests on 35 oxides of early transition metals to which it gave over 4 eV, HSE06's gap was always wider than the measured one, mostly an edge of absorption, by 1.0 eV on average."}}, "run_times": {"this_property": ["Our DFT code, HSE06 single point with band energies (19 atoms, 3×3×3 k-mesh, bands at 6 k-points): 2.7 min on 16 vCPUs (Intel Xeon)."]}}